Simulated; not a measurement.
{"formula": "MgZrNi2Bi2", "space_group": "I-42d", "property": "spin–orbit splittings at the band edges", "method": {"name": "r²SCAN with spin–orbit coupling", "program": "dft", "known_error": "In our tests on 11 semiconductors with no atom heavier than tellurium, r²SCAN's split-off energies were typically 5% under the measured ones (in Carrier and Wei, arXiv:cond-mat/0403409), while its gaps are usually too narrow, and its spin splittings have had only one test against measurement (Sakano et al., arXiv:1205.3005)."}, "notes": ["The bands, and so the gap, were made self-consistent with spin–orbit coupling, with no atom moved.", "Coordinates of k are in the reciprocal axes of the conventional cell.", "The remaining notes are on the crystal's structure and ground state.", "Without spin–orbit coupling, the gap in r²SCAN of a compound of Pb, Bi or Po can be far wider than the real one, as it is in PbTe and Bi₂Te₃."], "structure": {"cell": {"a": 6.218, "c": 12.434}, "sites": [["Mg", "4a", 0, 0, 0], ["Zr", "4b", 0, 0, 0.5], ["Ni", "8d", 0.2651, 0.25, 0.125], ["Bi", "8c", 0, 0, 0.2447]], "relaxed_in": "r²SCAN", "starting_structure": "a calculated one from the Open Quantum Materials Database"}, "values": {"r²SCAN_gap_without_the_coupling_eV": 0.28, "r²SCAN_gap_with_the_coupling_eV": 0.28, "valence_top_at": "near k = (0.03, 0, 0.01)", "conduction_bottom_at": "near k = (0.02, 0, 0.65)", "valence_spin_splitting_meV": 36, "valence_spin_splitting_coefficient_α_eV_Å": 0.57, "conduction_spin_splitting_meV": 12}, "ground_state": {"method": "r²SCAN", "program": "dft", "energy_above_hull_meV_per_atom": 0, "magnetic_order": "none"}, "notes_on_the_results": {"notes": ["Without the coupling, the valence edge at Γ has three levels within 218 meV. With it, the second pair of levels there lies 192 meV lower than the first, and the third 417 meV lower. The closest fit to one threefold level has a split-off energy of 278 meV. That doesn't count as a value, since the coupling may have carried them past the other edge.", "Without the coupling, the conduction edge isn't a threefold level that lies clear of the other bands, so it gets no split-off energy.", "Spins at the valence edge: the band's two branches lie 36 meV apart. The edge lies 0.032 Å⁻¹ from Γ, where time reversal makes them meet, and 9.2 meV higher than the band there. Near Γ they part by 2αk, with a linear coefficient α of 0.57 eV Å across [0 0 1] and next to nothing along it. The spins turn the opposite way to k as k goes round the point, in Dresselhaus's pattern. Their component along any one axis makes up at most 50% of their squared length, with each direction of k weighted by its splitting squared. Rashba's pattern makes up 0% of the spins' squared length, with the same weights.", "Spins at the conduction edge: the band's two branches lie 12 meV apart. The edge lies 0.180 Å⁻¹ from the zone-boundary point k = (0, 0, 1), where time reversal makes them meet, and 25 meV lower than the band there. That is more than the splitting, so the edge has been moved by something else, and no linear coefficient describes it."]}, "run_times": {"this_property": ["r²SCAN+SOC single point with band energies (12 atoms, 75 k-points, with a search for the band edges over many further k-points): 58 s on 16 vCPUs (AMD EPYC)."]}}